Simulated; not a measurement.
{"formula": "CeTh4O10", "space_group": "R-3m", "property": "orbital make-up of the electronic states", "method": {"name": "r²SCAN, with Löwdin's projections of the states", "program": "our DFT code", "known_error": "In our tests on 61 crystals, our DFT code and VASP agreed within 0.05 eV on a centre and 1 point on a share nine times in ten, but another choice of orbitals often changes a share by 10 to 60% of itself, and typically moves a centre by 0.1 eV, or by 0.3 for an early metal's d and 0.7 for a metal's p."}, "notes": ["Our DFT code projects the states on free atoms' orbitals, made orthogonal by Löwdin's method, and our own script averages over energy, so counts and shares are approximate.", "A shell's centre is the mean energy of the middle 80% of its filled states, over all its element's atoms, and its marks are the means around their 10% and 90% points. Its count includes its share of the bonds, so a formally empty shell has one too.", "What a shell has below the lowest energy that is counted, as in the 2s bands of N, O and F, is left out, so its count can be short.", "Energies are from the valence-band top, and states are counted down to −12 eV. A shell may have gaps between its marks, so its centre is a mean and needn't be a level. Weight in a distant band can pull a mark far out, and the centre too.", "The shares of the highest filled and the lowest empty state are means over any states that are degenerate with them. Those within 0.3 eV can differ, since a flatter band nearby can outweigh that state.", "In reality the 5f states of Th are much changed by spin–orbit coupling and by correlation, which are left out, so their figures are only a rough guide.", "The rest of the states lies in shells that aren't named, such as most elements' outer s, or in no orbital, as between the atoms. Most metals' empty p shells aren't projected on, so their neighbours' counts and shares take in part of that weight.", "The d shells of Ce and Th are wide enough to take in part of the neighbours' states, so their weight in the filled states can be too high.", "The f shell of Th is empty in the free atom, so its count is mixed in from other states, and its weight in the filled states depends much on the projection.", "These states are calculated without spin–orbit coupling, which would split Ce 4f, Th 5f and Th 6d.", "The remaining notes are on the crystal's structure and ground state.", "The gap in r²SCAN is typically 20 to 30% too narrow, by our tests.", "With spin–orbit coupling a gap in r²SCAN is usually too narrow, so it needn't be nearer the real one than the gap without."], "values": {"filled_shells": {"Ce 5d": {"electrons_per_atom": 1.3, "centre_eV": -2.38, "lower_mark_eV": -3.3, "upper_mark_eV": -1.0}, "Ce 4f": {"electrons_per_atom": 0.9, "centre_eV": -0.92, "lower_mark_eV": -2.1, "upper_mark_eV": -0.3}, "Th 6d": {"electrons_per_atom": 1.3, "centre_eV": -2.53, "lower_mark_eV": -3.5, "upper_mark_eV": -1.1}, "Th 5f": {"electrons_per_atom": 0.6, "centre_eV": -1.23, "lower_mark_eV": -2.6, "upper_mark_eV": -0.4}, "O 2p": {"electrons_per_atom": 4.7, "centre_eV": -1.58, "lower_mark_eV": -3.1, "upper_mark_eV": -0.3}}, "shares_within_0.3_eV_of_the_valence_band_top_percent": {"O 2p": 88, "Th 5f": 4, "Ce 4f": 2, "Th 6d": 1, "Ce 5d": 1, "the rest": 5}, "shares_within_0.3_eV_of_the_conduction_band_bottom_percent": {"Ce 4f": 96, "O 2p": 2}, "shares_of_the_highest_filled_state_percent": {"O 2p": 90, "Th 5f": 3, "Ce 4f": 2, "the rest": 5}, "shares_of_the_lowest_empty_state_percent": {"Ce 4f": 98, "O 2p": 1, "Th 6d": 1}}, "structure": {"cell": {"a": 3.943, "c": 48.167}, "sites": [["Ce", "3a", 0, 0, 0], ["Th", "6c", 0, 0, 0.2004], ["Th", "6c", 0, 0, 0.3988], ["O", "6c", 0, 0, 0.0486], ["O", "6c", 0, 0, 0.1499], ["O", "6c", 0, 0, 0.251], ["O", "6c", 0, 0, 0.349], ["O", "6c", 0, 0, 0.4494]], "relaxed_in": "r²SCAN", "starting_structure": "a calculated one from the Alexandria database"}, "ground_state": {"method": "r²SCAN", "program": "our DFT code", "energy_above_hull_meV_per_atom": 5, "magnetic_order": "none"}, "run_times": {"this_property": ["Our DFT code, r²SCAN single point with density of states (15 atoms, 8×8×8 k-mesh, 16×16×16 k-mesh for the density of states): 1.7 min on 16 vCPUs (Intel Xeon)."]}}